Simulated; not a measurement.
{"material": "amorphous La₅₃Hf₂₃Zr₁₇Si₇ oxide", "family": "amorphous high-κ oxides", "design": {"base": "La", "second": "Hf", "second_percent": 23, "third": "Si", "third_percent": 7, "fourth": "Zr", "fourth_percent": 17, "nitrogen": 0}, "nominal_atomic_percent": {"Hf": 8.41, "La": 19.38, "O": 63.44, "Si": 2.56, "Zr": 6.22}, "method": "One cell of this glass, which learned potentials quenched from the melt and DFT then relaxed. One cell's values scatter about the glass's. Springs kept the hot anions from pairing. So fast a quench leaves more disorder than a real glass has, and the composition may really crystallise or unmix. VASP then calculated the cells in r²SCAN+rVV10 at one k-point, without spin. A learned potential proposes how the ions follow a strain or a field, and directions in which it slides are pinned. That can leave one cell's modulus a fifth too high. The moduli are Voigt's averages, an upper bound. Neighbours are counted within 1.32 times the cation's usual distance to its three nearest anions, and their means are over the cations. The mean bond length averages each kind of bond's median. The formation energy is from the elements' crystals and molecules, with no correction. The electrons' responses are plain r²SCAN's. The spectrum is of independent electrons on a finer mesh, with the empty bands raised by HSE06's shift. Tauc's line is fitted where α is 30,000 to 200,000 per cm, and no gap is given where it ends well below the cells' lowest transitions. The index is at 633 nm, from ε∞ in a finite field, with that spectrum's dispersion.", "check_against_measurements": {"summary": "Against measurements on dense films and bulk glasses of oxides and oxynitrides, this method's mean error, and its root-mean-square error in a change, were: density 1% low and 5% (45 cases); Young's modulus 18% low and 21% (29 cases); index 1% high and 3% (34 cases); dielectric constant κ 3% low and 37% (76 cases); Tauc gap 13% low and 23% (31 cases, and 1 with no value). Over amorphous materials of all sorts, they were 1% high and 2% for 50 bond lengths, and 1% high and 13% for 53 coordination numbers. No formation energy or thermal conductivity was compared.", "properties": {"density": {"bar": "met", "least_change_taken_as_resolved": "12%"}, "Young's modulus": {"bar": "missed, with an error in a change of 21% (23% among films), against a bar of 11% and 64% for predicting no change", "least_change_taken_as_resolved": "26%"}, "refractive index": {"bar": "missed, with an error in a change of 4.1% among films, against a bar of 3.5% and 19% for predicting no change", "least_change_taken_as_resolved": "7%"}, "dielectric constant κ": {"bar": "missed, with an error in a change of 37% (45% among films), against a bar of 15% and 90% for predicting no change", "least_change_taken_as_resolved": "57%"}, "Tauc gap": {"bar": "missed, with an error in a change of 23%, against a bar of 9% and 39% for predicting no change", "least_change_taken_as_resolved": "26%"}, "mean bond length": {"bar": "missed, with an error in a change of 2.7% among films, against a bar of 2% and 22% for predicting no change", "least_change_taken_as_resolved": "4%"}, "mean coordination number": {"bar": "missed, with an error in a change of 13% (15% among films), against a bar of 10% and 69% for predicting no change", "least_change_taken_as_resolved": "17%"}}}, "known_limit": "In the comparison with measurements, five of nine films with much La or Zr had a calculated κ of 1.6 to 1.8 times the measured one, though two of LaLuO₃ had a third too little. So a rise in κ that comes from adding either may not be real.", "atoms_in_the_cell": {"Hf": 8, "La": 20, "O": 64, "Si": 3, "Zr": 6}, "density_g_per_cm3": 6.41, "youngs_modulus_gpa": 98.914, "mean_coordination": 6.324, "mean_bond_length_angstrom": 2.294, "formation_energy_ev_per_atom": -3.71, "static_dielectric_constant": 18.636, "refractive_index": 2.018, "tauc_gap_ev": 5.515, "bulk_modulus_gpa": 99.699, "shear_modulus_gpa": 37.056, "electronic_dielectric_constant": 3.958, "hse06_gap_between_levels_at_gamma_ev": 5.472, "failures": [], "structure_from_the_learned_potential": {"cubic_cell_side_angstrom": 11.514, "positions_angstrom": {"Hf": [[9.072, 4.47, 6.652], [3.321, 2.479, 8.892], [2.611, 5.379, 7.282], [5.907, 5.591, 5.234], [3.785, 0.378, 6.558], [11.443, 7.366, 8.009], [4.818, 8.389, 6.614], [4.973, 1.389, 0.939]], "La": [[10.72, 2.334, 3.19], [4.908, 10.478, 9.522], [0.16, 5.776, 4.747], [3.829, 7.499, 3.27], [2.117, 10.014, 1.214], [8.24, 9.37, 8.779], [3.518, 3.109, 4.303], [7.867, 0.058, 0.373], [4.357, 5.272, 0.776], [1.145, 9.434, 5.292], [8.99, 1.433, 8.52], [8.453, 7.791, 5.475], [1.008, 10.773, 9.014], [5.694, 10.441, 3.668], [10.106, 9.464, 2.529], [8.753, 5.424, 2.445], [0.251, 3.942, 9.995], [7.21, 2.079, 4.253], [0.613, 2.186, 6.53], [5.868, 6.364, 9.017]], "O": [[6.86, 2.318, 0.335], [2.116, 2.597, 10.527], [0.506, 8.292, 9.866], [2.99, 2.224, 6.581], [11.396, 1.203, 8.382], [2.849, 9.611, 10.437], [7.465, 9.654, 2.014], [9.646, 7.41, 9.055], [2.007, 4.51, 5.597], [1.351, 6.955, 6.484], [3.52, 8.925, 5.161], [2.551, 7.315, 0.66], [0.426, 11.287, 11.345], [4.798, 2.582, 10.513], [4.583, 0.784, 4.774], [10.342, 0.85, 5.167], [10.056, 0.344, 1.671], [1.55, 2.505, 3.146], [11.488, 9.206, 7.394], [7.17, 3.014, 9.228], [1.732, 3.686, 8.196], [11.414, 8.114, 1.134], [1.979, 4.613, 0.875], [4.054, 3.07, 1.812], [4.718, 5.28, 3.666], [4.385, 4.183, 8.151], [3.048, 0.753, 1.065], [3.064, 0.443, 8.758], [5.043, 10.336, 7.046], [6.288, 4.786, 10.938], [8.98, 10.985, 7.085], [6.398, 8.438, 10.283], [9.018, 9.362, 11.158], [1.568, 6.872, 3.255], [0.729, 10.07, 3.122], [9.901, 9.709, 4.958], [3.94, 6.106, 10.207], [1.462, 6.163, 8.88], [1.845, 11.287, 6.389], [5.737, 7.057, 1.563], [3.943, 8.123, 8.447], [8.596, 6.941, 0.638], [7.976, 2.665, 6.568], [5.992, 7.69, 4.851], [7.876, 5.453, 4.743], [10.066, 3.806, 8.206], [4.394, 6.257, 6.529], [7.895, 11.369, 4.68], [5.516, 11.207, 0.067], [4.087, 9.574, 2.383], [10.06, 6.369, 6.585], [11.115, 5.809, 11.28], [0.01, 2.29, 0.773], [9.719, 1.209, 10.754], [6.13, 0.893, 2.48], [10.455, 3.777, 5.339], [11.044, 4.951, 2.563], [7.045, 5.148, 7.203], [7.457, 11.327, 9.556], [5.158, 1.494, 7.824], [9.653, 7.291, 3.609], [5.636, 3.525, 5.435], [6.746, 8.089, 7.413], [8.612, 3.129, 2.877]], "Si": [[6.348, 3.205, 10.603], [9.306, 11.147, 5.5], [10.86, 0.853, 0.321]], "Zr": [[10.252, 7.681, 11.004], [2.081, 2.554, 1.141], [2.584, 7.606, 10.101], [7.055, 8.214, 0.663], [6.09, 3.185, 7.423], [0.828, 6.211, 1.443]]}}, "structure_relaxed_by_dft": {"cubic_cell_side_angstrom": 11.494, "positions_angstrom": {"Hf": [[9.053, 4.465, 6.627], [3.319, 2.476, 8.89], [2.614, 5.373, 7.289], [5.901, 5.587, 5.228], [3.786, 0.389, 6.543], [11.42, 7.355, 7.999], [4.81, 8.387, 6.602], [4.979, 1.394, 0.943]], "La": [[10.694, 2.347, 3.183], [4.907, 10.477, 9.493], [0.163, 5.766, 4.742], [3.808, 7.481, 3.26], [2.132, 10.003, 1.202], [8.217, 9.349, 8.76], [3.513, 3.116, 4.303], [7.854, 0.05, 0.375], [4.35, 5.258, 0.75], [1.133, 9.434, 5.282], [8.971, 1.423, 8.489], [8.443, 7.784, 5.447], [1.013, 10.76, 8.997], [5.685, 10.418, 3.679], [10.083, 9.442, 2.507], [8.755, 5.409, 2.428], [0.222, 3.895, 9.983], [7.186, 2.068, 4.245], [0.611, 2.196, 6.524], [5.88, 6.349, 8.989]], "O": [[6.867, 2.307, 0.333], [2.116, 2.572, 10.521], [0.5, 8.273, 9.842], [3.0, 2.236, 6.582], [11.377, 1.208, 8.383], [2.839, 9.606, 10.411], [7.461, 9.613, 2.046], [9.61, 7.392, 9.037], [2.009, 4.504, 5.606], [1.35, 6.952, 6.486], [3.513, 8.929, 5.147], [2.554, 7.304, 0.65], [0.412, 11.258, 11.322], [4.795, 2.595, 10.505], [4.599, 0.821, 4.764], [10.291, 0.868, 5.163], [10.029, 0.342, 1.676], [1.542, 2.499, 3.158], [11.436, 9.196, 7.386], [7.161, 3.012, 9.204], [1.736, 3.687, 8.201], [11.392, 8.087, 1.113], [1.981, 4.607, 0.854], [4.06, 3.071, 1.814], [4.686, 5.274, 3.677], [4.388, 4.167, 8.144], [3.048, 0.755, 1.083], [3.054, 0.443, 8.725], [5.064, 10.335, 7.01], [6.304, 4.792, 10.922], [8.956, 10.941, 7.076], [6.38, 8.431, 10.256], [8.999, 9.34, 11.167], [1.563, 6.846, 3.239], [0.745, 10.02, 3.11], [9.892, 9.697, 4.929], [3.933, 6.089, 10.155], [1.457, 6.147, 8.877], [1.845, 11.285, 6.377], [5.712, 7.029, 1.567], [3.918, 8.136, 8.42], [8.544, 6.917, 0.627], [7.961, 2.651, 6.555], [5.981, 7.685, 4.845], [7.871, 5.442, 4.733], [10.05, 3.782, 8.179], [4.402, 6.25, 6.541], [7.854, 11.326, 4.684], [5.504, 11.192, 0.058], [4.1, 9.554, 2.365], [10.037, 6.353, 6.577], [11.044, 5.763, 11.276], [0.014, 2.29, 0.778], [9.694, 1.24, 10.733], [6.156, 0.878, 2.461], [10.442, 3.764, 5.324], [11.039, 4.923, 2.558], [7.031, 5.133, 7.175], [7.456, 11.312, 9.544], [5.148, 1.475, 7.836], [9.672, 7.275, 3.61], [5.631, 3.524, 5.422], [6.742, 8.076, 7.391], [8.58, 3.128, 2.858]], "Si": [[6.355, 3.208, 10.59], [9.277, 11.122, 5.489], [10.832, 0.856, 0.323]], "Zr": [[10.21, 7.648, 10.983], [2.081, 2.549, 1.151], [2.583, 7.6, 10.076], [7.015, 8.202, 0.672], [6.075, 3.164, 7.408], [0.825, 6.194, 1.428]]}}, "run_times": ["melt and quench on the learned potential PET-MAD-S 1.6, 6 runs (101 to 104 atoms): 4,981 to 7,476 s each on 4 vCPUs (Intel Xeon).", "r²SCAN+rVV10 relaxation in VASP, 6 runs (101 to 104 atoms): 451 to 1,642 s each on 16 vCPUs (AMD EPYC, Intel Xeon).", "r²SCAN response to a field in VASP, 4 runs (101 to 104 atoms): 3,038 to 4,367 s each on 16 vCPUs (AMD EPYC).", "r²SCAN+rVV10 force constants in VASP, 4 runs (101 to 104 atoms): 578 to 1,172 s each on 16 vCPUs (AMD EPYC, Intel Xeon).", "r²SCAN+rVV10 elastic constants in VASP, 6 runs (101 to 104 atoms): 1,343 to 3,008 s each on 16 vCPUs (AMD EPYC, Intel Xeon).", "HSE06 levels in VASP, 4 runs (101 to 104 atoms): 371 to 621 s each on 16 vCPUs (AMD EPYC, Intel Xeon).", "r²SCAN optical spectrum in VASP, 4 runs (101 to 104 atoms): 889 to 2,045 s each on 16 vCPUs (AMD EPYC, Intel Xeon)."]}